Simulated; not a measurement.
{"material": "amorphous Y₁O₀.₉₁N₀.₃₉ on GaN", "family": "amorphous insulators on GaN and silicon carbide", "design": {"channel": "GaN", "host": "Y", "guest": null, "share": 0.1, "nitrogen": 0.3}, "what": "one periodic stack of amorphous Y₁O₀.₉₁N₀.₃₉ and GaN(0001), with two interfaces", "formula": "Ga120Y46H18N140O48", "method": "Quenched from the melt with the learned potential PET-MAD, and partly relaxed in r²SCAN with the channel's inner planes held. The barriers use this stack's line-up, HSE06 edges for the channel, and dielectric-dependent PBE0 edges for the vibrating glass. The channel is two mirrored halves, whose backs are capped with hydrogen and face each other across a gap.", "check_against_measurements": {"summary": "Barriers for holes were compared with 18 photoemission values from three groups, mostly of simple oxides on GaN. A change of insulator within one group's values was 0.63 eV off, against 1.03 eV for predicting no change, but among the metal oxides alone it was hardly better than predicting no change. Barriers for electrons failed the same check (1.6 eV off, no better than no change), and oxynitrides, the interface's own dipole and the other properties are unchecked.", "properties": {"barrier for holes": {"bar": "missed, with an error in a change of 0.63 eV, where 0.5 was allowed and predicting no change gives 1.03", "least_change_taken_as_resolved": "0.65 eV"}}, "failed": {"barrier for electrons": "an error in a change of 1.63 eV, against a bar of 0.50 and 1.60 for predicting no change"}}, "known_limit": "Against 12 measured cases on GaN and SiC, ten of this method's conduction edges were within about 0.8 eV, as often high as low. MgO's was about 3 eV too low, and that of an oxide of Al and Ti 1.5 eV too high. So a change in the barrier for electrons between insulators was no better than predicting none.", "caveats": ["By our own rule, a cell is partly crystallised if its cations' strongest Bragg peak is over half a perfect crystal's. Glassy ones have 0.15 to 0.4 of it, and some lie between.", "The hybrid's gaps of these glasses can miss those of real films by about 2 eV either way. Silica's is 9.9 eV against a measured 8.9 (Afanas'ev and Stesmans, 2000), and MgO's barriers on GaN are 2.3 eV for holes and 0.1 for electrons, against a measured 1.2 and 2.8 (Supardan and colleagues, 2019)."], "quench_ps": 13.8, "partly_crystallised": false, "strongest_bragg_peak_of_the_cations": 0.442, "barriers_ev": {"electrons": 1.023, "holes": -0.737}, "r2scan_gap_at_one_k_point_ev": 1.173, "largest_force_left_ev_angstrom": 0.134, "structure_from_learned_potential": {"lattice_angstrom": [[9.567, 5.524, 0.0], [-9.567, 5.524, 0.0], [0.0, 0.0, 48.494]], "sites_fractional": [["Ga", 0.9923, 0.5113, 0.5804], ["Ga", 0.1773, 0.8386, 0.5803], ["Ga", 0.9915, 0.9862, 0.5797], ["Ga", 0.163, 0.3331, 0.5695], ["Ga", 0.3253, 0.6501, 0.5809], ["Ga", 0.3293, 0.1777, 0.5785], ["Ga", 0.5222, 0.5081, 0.5807], ["Ga", 0.6594, 0.8377, 0.5804], ["Ga", 0.4834, 0.993, 0.5736], ["Ga", 0.6597, 0.3194, 0.5794], ["Ga", 0.8078, 0.6477, 0.5792], ["Ga", 0.8407, 0.1687, 0.5782], ["N", 0.1682, 0.666, 0.5662], ["N", 0.3285, 0.0115, 0.5632], ["N", 0.1548, 0.1595, 0.5649], ["N", 0.3416, 0.4944, 0.5659], ["N", 0.4872, 0.825, 0.5664], ["N", 0.5008, 0.3335, 0.5655], ["N", 0.6644, 0.6796, 0.5635], ["N", 0.8314, 0.9975, 0.5661], ["N", 0.6645, 0.155, 0.5652], ["N", 0.8199, 0.4896, 0.5646], ["N", 0.9951, 0.8196, 0.5676], ["N", 0.9996, 0.3437, 0.5647], ["Ga", 0.1669, 0.6666, 0.5258], ["Ga", 0.3317, 0.0011, 0.5237], ["Ga", 0.1652, 0.1631, 0.524], ["Ga", 0.3379, 0.5024, 0.5246], ["Ga", 0.4991, 0.8311, 0.5252], ["Ga", 0.5007, 0.3338, 0.5253], ["Ga", 0.6669, 0.6686, 0.5244], ["Ga", 0.8328, 0.9987, 0.5255], ["Ga", 0.6671, 0.1665, 0.5247], ["Ga", 0.8317, 0.499, 0.525], ["Ga", 0.9991, 0.8303, 0.5263], ["Ga", 0.9975, 0.3351, 0.524], ["N", 0.0, 0.5, 0.5118], ["N", 0.1667, 0.8333, 0.5118], ["N", 0.0, 0.0, 0.5118], ["N", 0.1667, 0.3333, 0.5118], ["N", 0.3333, 0.6667, 0.5118], ["N", 0.3333, 0.1667, 0.5118], ["N", 0.5, 0.5, 0.5118], ["N", 0.6667, 0.8333, 0.5118], ["N", 0.5, 0.0, 0.5118], ["N", 0.6667, 0.3333, 0.5118], ["N", 0.8333, 0.6667, 0.5118], ["N", 0.8333, 0.1667, 0.5118], ["Ga", 0.0, 0.5, 0.4715], ["Ga", 0.1667, 0.8333, 0.4715], ["Ga", 0.0, 0.0, 0.4715], ["Ga", 0.1667, 0.3333, 0.4715], ["Ga", 0.3333, 0.6667, 0.4715], ["Ga", 0.3333, 0.1667, 0.4715], ["Ga", 0.5, 0.5, 0.4715], ["Ga", 0.6667, 0.8333, 0.4715], ["Ga", 0.5, 0.0, 0.4715], ["Ga", 0.6667, 0.3333, 0.4715], ["Ga", 0.8333, 0.6667, 0.4715], ["Ga", 0.8333, 0.1667, 0.4715], ["N", 0.1667, 0.6667, 0.4583], ["N", 0.3333, 1.0, 0.4583], ["N", 0.1667, 0.1667, 0.4583], ["N", 0.3333, 0.5, 0.4583], ["N", 0.5, 0.8333, 0.4583], ["N", 0.5, 0.3333, 0.4583], ["N", 0.6667, 0.6667, 0.4583], ["N", 0.8333, 1.0, 0.4583], ["N", 0.6667, 0.1667, 0.4583], ["N", 0.8333, 0.5, 0.4583], ["N", 0.0, 0.8333, 0.4583], ["N", 1.0, 0.3333, 0.4583], ["Ga", 0.1667, 0.6667, 0.4179], ["Ga", 0.3333, 1.0, 0.4179], ["Ga", 0.1667, 0.1667, 0.4179], ["Ga", 0.3333, 0.5, 0.4179], ["Ga", 0.5, 0.8333, 0.4179], ["Ga", 0.5, 0.3333, 0.4179], ["Ga", 0.6667, 0.6667, 0.4179], ["Ga", 0.8333, 1.0, 0.4179], ["Ga", 0.6667, 0.1667, 0.4179], ["Ga", 0.8333, 0.5, 0.4179], ["Ga", 0.0, 0.8333, 0.4179], ["Ga", 1.0, 0.3333, 0.4179], ["N", 0.0, 0.5, 0.4047], ["N", 0.1667, 0.8333, 0.4047], ["N", 0.0, 0.0, 0.4047], ["N", 0.1667, 0.3333, 0.4047], ["N", 0.3333, 0.6667, 0.4047], ["N", 0.3333, 0.1667, 0.4047], ["N", 0.5, 0.5, 0.4047], ["N", 0.6667, 0.8333, 0.4047], ["N", 0.5, 0.0, 0.4047], ["N", 0.6667, 0.3333, 0.4047], ["N", 0.8333, 0.6667, 0.4047], ["N", 0.8333, 0.1667, 0.4047], ["Ga", 0.0, 0.5, 0.3644], ["Ga", 0.1667, 0.8333, 0.3644], ["Ga", 0.0, 0.0, 0.3644], ["Ga", 0.1667, 0.3333, 0.3644], ["Ga", 0.3333, 0.6667, 0.3644], ["Ga", 0.3333, 0.1667, 0.3644], ["Ga", 0.5, 0.5, 0.3644], ["Ga", 0.6667, 0.8333, 0.3644], ["Ga", 0.5, 0.0, 0.3644], ["Ga", 0.6667, 0.3333, 0.3644], ["Ga", 0.8333, 0.6667, 0.3644], ["Ga", 0.8333, 0.1667, 0.3644], ["N", 0.1667, 0.6667, 0.3512], ["N", 0.3333, 1.0, 0.3512], ["N", 0.1667, 0.1667, 0.3512], ["N", 0.3333, 0.5, 0.3512], ["N", 0.5, 0.8333, 0.3512], ["N", 0.5, 0.3333, 0.3512], ["N", 0.6667, 0.6667, 0.3512], ["N", 0.8333, 1.0, 0.3512], ["N", 0.6667, 0.1667, 0.3512], ["N", 0.8333, 0.5, 0.3512], ["N", 0.0, 0.8333, 0.3512], ["N", 1.0, 0.3333, 0.3512], ["H", 0.3333, 1.0, 0.3301], ["H", 0.1667, 0.1667, 0.3301], ["H", 0.3333, 0.5, 0.3301], ["H", 0.5, 0.8333, 0.3301], ["H", 0.6667, 0.6667, 0.3301], ["H", 0.6667, 0.1667, 0.3301], ["H", 0.8333, 0.5, 0.3301], ["H", 0.0, 0.8333, 0.3301], ["H", 1.0, 0.3333, 0.3301], ["Ga", 0.0071, 0.5051, 0.997], ["Ga", 0.1664, 0.8328, 0.9978], ["Ga", 0.9953, 0.9952, 0.9998], ["Ga", 0.1729, 0.3391, 0.0065], ["Ga", 0.3384, 0.6764, 0.9984], ["Ga", 0.3362, 0.1665, 0.0082], ["Ga", 0.4951, 0.4933, 0.996], ["Ga", 0.6661, 0.8294, 0.9982], ["Ga", 0.508, 0.0136, 0.0005], ["Ga", 0.6765, 0.3388, 0.9979], ["Ga", 0.8318, 0.6659, 0.0075], ["Ga", 0.8407, 0.1689, 0.9957], ["N", 0.1692, 0.6695, 0.0121], ["N", 0.3314, 0.997, 0.014], ["N", 0.1659, 0.166, 0.0129], ["N", 0.338, 0.5079, 0.0133], ["N", 0.5054, 0.8417, 0.0124], ["N", 0.5044, 0.3337, 0.0133], ["N", 0.6606, 0.6595, 0.013], ["N", 0.8321, 0.9994, 0.0125], ["N", 0.6785, 0.1748, 0.0129], ["N", 0.8418, 0.5032, 0.0134], ["N", 0.0021, 0.8331, 0.0137], ["N", 0.0036, 0.3369, 0.0122], ["Ga", 0.1669, 0.6665, 0.0526], ["Ga", 0.3332, 0.9969, 0.0546], ["Ga", 0.1648, 0.1654, 0.0551], ["Ga", 0.3361, 0.5035, 0.0539], ["Ga", 0.5011, 0.8345, 0.0529], ["Ga", 0.5036, 0.3363, 0.0539], ["Ga", 0.664, 0.6662, 0.0539], ["Ga", 0.8318, 0.0002, 0.0527], ["Ga", 0.6688, 0.1679, 0.0529], ["Ga", 0.8346, 0.4984, 0.054], ["Ga", 0.0023, 0.8346, 0.0543], ["Ga", 0.9977, 0.3334, 0.0534], ["N", 0.0, 0.5, 0.0668], ["N", 0.1667, 0.8333, 0.0668], ["N", 0.0, 0.0, 0.0668], ["N", 0.1667, 0.3333, 0.0668], ["N", 0.3333, 0.6667, 0.0668], ["N", 0.3333, 0.1667, 0.0668], ["N", 0.5, 0.5, 0.0668], ["N", 0.6667, 0.8333, 0.0668], ["N", 0.5, 0.0, 0.0668], ["N", 0.6667, 0.3333, 0.0668], ["N", 0.8333, 0.6667, 0.0668], ["N", 0.8333, 0.1667, 0.0668], ["Ga", 0.0, 0.5, 0.1071], ["Ga", 0.1667, 0.8333, 0.1071], ["Ga", 0.0, 0.0, 0.1071], ["Ga", 0.1667, 0.3333, 0.1071], ["Ga", 0.3333, 0.6667, 0.1071], ["Ga", 0.3333, 0.1667, 0.1071], ["Ga", 0.5, 0.5, 0.1071], ["Ga", 0.6667, 0.8333, 0.1071], ["Ga", 0.5, 0.0, 0.1071], ["Ga", 0.6667, 0.3333, 0.1071], ["Ga", 0.8333, 0.6667, 0.1071], ["Ga", 0.8333, 0.1667, 0.1071], ["N", 0.1667, 0.6667, 0.1203], ["N", 0.3333, 1.0, 0.1203], ["N", 0.1667, 0.1667, 0.1203], ["N", 0.3333, 0.5, 0.1203], ["N", 0.5, 0.8333, 0.1203], ["N", 0.5, 0.3333, 0.1203], ["N", 0.6667, 0.6667, 0.1203], ["N", 0.8333, 1.0, 0.1203], ["N", 0.6667, 0.1667, 0.1203], ["N", 0.8333, 0.5, 0.1203], ["N", 0.0, 0.8333, 0.1203], ["N", 1.0, 0.3333, 0.1203], ["Ga", 0.1667, 0.6667, 0.1607], ["Ga", 0.3333, 1.0, 0.1607], ["Ga", 0.1667, 0.1667, 0.1607], ["Ga", 0.3333, 0.5, 0.1607], ["Ga", 0.5, 0.8333, 0.1607], ["Ga", 0.5, 0.3333, 0.1607], ["Ga", 0.6667, 0.6667, 0.1607], ["Ga", 0.8333, 1.0, 0.1607], ["Ga", 0.6667, 0.1667, 0.1607], ["Ga", 0.8333, 0.5, 0.1607], ["Ga", 0.0, 0.8333, 0.1607], ["Ga", 1.0, 0.3333, 0.1607], ["N", 0.0, 0.5, 0.1739], ["N", 0.1667, 0.8333, 0.1739], ["N", 0.0, 0.0, 0.1739], ["N", 0.1667, 0.3333, 0.1739], ["N", 0.3333, 0.6667, 0.1739], ["N", 0.3333, 0.1667, 0.1739], ["N", 0.5, 0.5, 0.1739], ["N", 0.6667, 0.8333, 0.1739], ["N", 0.5, 0.0, 0.1739], ["N", 0.6667, 0.3333, 0.1739], ["N", 0.8333, 0.6667, 0.1739], ["N", 0.8333, 0.1667, 0.1739], ["Ga", 0.0, 0.5, 0.2142], ["Ga", 0.1667, 0.8333, 0.2142], ["Ga", 0.0, 0.0, 0.2142], ["Ga", 0.1667, 0.3333, 0.2142], ["Ga", 0.3333, 0.6667, 0.2142], ["Ga", 0.3333, 0.1667, 0.2142], ["Ga", 0.5, 0.5, 0.2142], ["Ga", 0.6667, 0.8333, 0.2142], ["Ga", 0.5, 0.0, 0.2142], ["Ga", 0.6667, 0.3333, 0.2142], ["Ga", 0.8333, 0.6667, 0.2142], ["Ga", 0.8333, 0.1667, 0.2142], ["N", 0.1667, 0.6667, 0.2274], ["N", 0.3333, 1.0, 0.2274], ["N", 0.1667, 0.1667, 0.2274], ["N", 0.3333, 0.5, 0.2274], ["N", 0.5, 0.8333, 0.2274], ["N", 0.5, 0.3333, 0.2274], ["N", 0.6667, 0.6667, 0.2274], ["N", 0.8333, 1.0, 0.2274], ["N", 0.6667, 0.1667, 0.2274], ["N", 0.8333, 0.5, 0.2274], ["N", 0.0, 0.8333, 0.2274], ["N", 1.0, 0.3333, 0.2274], ["H", 0.3333, 1.0, 0.2485], ["H", 0.1667, 0.1667, 0.2485], ["H", 0.3333, 0.5, 0.2485], ["H", 0.5, 0.8333, 0.2485], ["H", 0.6667, 0.6667, 0.2485], ["H", 0.6667, 0.1667, 0.2485], ["H", 0.8333, 0.5, 0.2485], ["H", 0.0, 0.8333, 0.2485], ["H", 1.0, 0.3333, 0.2485], ["O", 0.9828, 0.663, 0.7725], ["Y", 0.4756, 0.6351, 0.9354], ["Y", 0.2738, 0.8024, 0.8292], ["O", 0.1478, 0.0229, 0.7236], ["Y", 0.8181, 0.9767, 0.9371], ["O", 0.0256, 0.0942, 0.9126], ["O", 0.3198, 0.045, 0.9183], ["Y", 0.5894, 0.4707, 0.8262], ["O", 0.6418, 0.8653, 0.6185], ["O", 0.126, 0.1431, 0.6666], ["O", 0.4379, 0.5335, 0.8322], ["O", 0.059, 0.3881, 0.6617], ["Y", 0.8229, 0.2335, 0.7558], ["O", 0.8868, 0.3703, 0.9092], ["Y", 0.7683, 0.3394, 0.8691], ["N", 0.614, 0.9161, 0.8028], ["O", 0.8835, 0.7077, 0.7209], ["Y", 0.2307, 0.0822, 0.8178], ["Y", 0.8334, 0.9299, 0.8147], ["O", 0.7103, 0.1181, 0.6628], ["O", 0.4996, 0.0701, 0.9643], ["O", 0.0138, 0.5081, 0.9587], ["Y", 0.1437, 0.5885, 0.7652], ["Y", 0.0905, 0.9378, 0.9298], ["O", 0.6426, 0.7543, 0.7475], ["N", 0.599, 0.3248, 0.9026], ["Y", 0.504, 0.014, 0.6401], ["Y", 0.2989, 0.2018, 0.6997], ["O", 0.4096, 0.4459, 0.6597], ["O", 0.4689, 0.6849, 0.7005], ["O", 0.8367, 0.3443, 0.7184], ["Y", 0.8521, 0.525, 0.9331], ["Y", 0.1506, 0.9009, 0.7621], ["O", 0.0426, 0.3469, 0.7699], ["O", 0.1051, 0.3534, 0.8615], ["N", 0.7625, 0.8362, 0.6735], ["Y", 0.5374, 0.3511, 0.6419], ["O", 0.7745, 0.5381, 0.855], ["O", 0.2362, 0.3381, 0.7235], ["O", 0.3972, 0.7999, 0.6592], ["O", 0.2935, 0.576, 0.6177], ["Y", 0.0446, 0.1334, 0.8686], ["N", 0.8217, 0.9316, 0.8618], ["O", 0.9856, 0.9694, 0.9631], ["O", 0.0954, 0.8394, 0.8306], ["N", 0.74, 0.6884, 0.809], ["O", 0.9576, 0.9227, 0.773], ["Y", 0.0689, 0.1479, 0.7587], ["Y", 0.3806, 0.8919, 0.9384], ["O", 0.3119, 0.2241, 0.6155], ["Y", 0.692, 0.9027, 0.7135], ["N", 0.6029, 0.9615, 0.919], ["Y", 0.7707, 0.7192, 0.8775], ["Y", 0.5242, 0.6822, 0.7971], ["Y", 0.8361, 0.0057, 0.6413], ["N", 0.5904, 0.11, 0.861], ["O", 0.2651, 0.5046, 0.9137], ["Y", 0.1826, 0.6858, 0.6375], ["Y", 0.1962, 0.0147, 0.6396], ["O", 0.6664, 0.7944, 0.9613], ["Y", 0.4752, 0.2603, 0.7673], ["Y", 0.0455, 0.3295, 0.7054], ["N", 0.7547, 0.4459, 0.6664], ["Y", 0.4416, 0.5467, 0.7354], ["N", 0.6909, 0.3714, 0.9602], ["Y", 0.6152, 0.1997, 0.6985], ["Y", 0.6922, 0.1847, 0.9349], ["O", 0.4959, 0.2791, 0.7217], ["Y", 0.3249, 0.546, 0.87], ["Y", 0.4799, 0.2883, 0.9423], ["O", 0.1248, 0.5588, 0.7138], ["O", 0.0423, 0.1372, 0.8153], ["Y", 0.4705, 0.9191, 0.7652], ["N", 0.9679, 0.5506, 0.6174], ["N", 0.89, 0.1113, 0.7288], ["O", 0.2605, 0.8086, 0.7429], ["O", 0.9893, 0.9621, 0.6179], ["N", 0.4414, 0.4495, 0.9595], ["N", 0.6573, 0.5563, 0.612], ["Y", 0.5989, 0.9128, 0.8743], ["O", 0.542, 0.4859, 0.7708], ["O", 0.1748, 0.8479, 0.9602], ["Y", 0.8495, 0.3347, 0.6403], ["O", 0.5335, 0.9714, 0.7173], ["O", 0.4791, 0.2487, 0.815], ["N", 0.8227, 0.3339, 0.8211], ["O", 0.3594, 0.7099, 0.9612], ["Y", 0.8522, 0.6454, 0.6406], ["Y", 0.9407, 0.622, 0.8179], ["N", 0.1365, 0.5924, 0.8125], ["N", 0.8672, 0.1785, 0.9571], ["Y", 0.428, 0.1461, 0.8803], ["O", 0.2454, 0.1421, 0.8605], ["O", 0.6302, 0.2465, 0.6157], ["N", 0.4232, 0.1312, 0.6659], ["O", 0.369, 0.6486, 0.7638], ["O", 0.562, 0.6699, 0.8907], ["O", 0.2533, 0.1464, 0.7735], ["Y", 0.9762, 0.8871, 0.695], ["Y", 0.0349, 0.3571, 0.8188], ["O", 0.3727, 0.7607, 0.8648], ["Y", 0.3289, 0.7722, 0.7031], ["Y", 0.5283, 0.6898, 0.6552], ["Y", 0.7953, 0.6989, 0.7632], ["N", 0.3391, 0.9596, 0.7944], ["O", 0.9041, 0.7379, 0.9137], ["Y", 0.9253, 0.5611, 0.7009], ["Y", 0.0578, 0.369, 0.932], ["Y", 0.212, 0.3494, 0.6396], ["N", 0.286, 0.8948, 0.6145], ["Y", 0.6083, 0.1309, 0.8157], ["N", 0.0588, 0.7721, 0.6674], ["O", 0.902, 0.1961, 0.6144], ["O", 0.6065, 0.1582, 0.7665]]}, "structure_after_r2scan": {"lattice_angstrom": [[9.567, 5.524, 0.0], [-9.567, 5.524, 0.0], [0.0, 0.0, 48.494]], "sites_fractional": [["Ga", 0.9928, 0.5106, 0.5813], ["Ga", 0.1787, 0.839, 0.5803], ["Ga", 0.9922, 0.9871, 0.5801], ["Ga", 0.1631, 0.3331, 0.5705], ["Ga", 0.3256, 0.6487, 0.5813], ["Ga", 0.3297, 0.1782, 0.579], ["Ga", 0.5237, 0.5077, 0.5813], ["Ga", 0.6594, 0.8371, 0.5808], ["Ga", 0.4791, 0.9899, 0.5759], ["Ga", 0.6597, 0.3183, 0.5801], ["Ga", 0.8085, 0.6478, 0.5796], ["Ga", 0.8388, 0.1676, 0.5786], ["N", 0.1687, 0.6657, 0.5663], ["N", 0.3283, 0.0121, 0.5633], ["N", 0.1555, 0.1601, 0.5651], ["N", 0.3418, 0.4939, 0.566], ["N", 0.4873, 0.8246, 0.5668], ["N", 0.5017, 0.3333, 0.5658], ["N", 0.6647, 0.6789, 0.5637], ["N", 0.8313, 0.9969, 0.5662], ["N", 0.662, 0.1529, 0.5657], ["N", 0.8204, 0.489, 0.5651], ["N", 0.9957, 0.8201, 0.5679], ["N", 0.9993, 0.3424, 0.565], ["Ga", 0.1669, 0.6664, 0.5261], ["Ga", 0.3322, 0.0015, 0.5241], ["Ga", 0.1652, 0.1633, 0.5244], ["Ga", 0.3378, 0.5022, 0.525], ["Ga", 0.4989, 0.8315, 0.5257], ["Ga", 0.5009, 0.3338, 0.5257], ["Ga", 0.6668, 0.6687, 0.5247], ["Ga", 0.8327, 0.9986, 0.5258], ["Ga", 0.6663, 0.1656, 0.5253], ["Ga", 0.8316, 0.4986, 0.5254], ["Ga", 0.9992, 0.8303, 0.5266], ["Ga", 0.9978, 0.3353, 0.5245], ["N", 0.0, 0.5, 0.5118], ["N", 0.1667, 0.8333, 0.5118], ["N", 0.0, 0.0, 0.5118], ["N", 0.1667, 0.3333, 0.5118], ["N", 0.3333, 0.6667, 0.5118], ["N", 0.3333, 0.1667, 0.5118], ["N", 0.5, 0.5, 0.5118], ["N", 0.6667, 0.8333, 0.5118], ["N", 0.5, 0.0, 0.5118], ["N", 0.6667, 0.3333, 0.5118], ["N", 0.8333, 0.6667, 0.5118], ["N", 0.8333, 0.1667, 0.5118], ["Ga", 0.0, 0.5, 0.4715], ["Ga", 0.1667, 0.8333, 0.4715], ["Ga", 0.0, 0.0, 0.4715], ["Ga", 0.1667, 0.3333, 0.4715], ["Ga", 0.3333, 0.6667, 0.4715], ["Ga", 0.3333, 0.1667, 0.4715], ["Ga", 0.5, 0.5, 0.4715], ["Ga", 0.6667, 0.8333, 0.4715], ["Ga", 0.5, 0.0, 0.4715], ["Ga", 0.6667, 0.3333, 0.4715], ["Ga", 0.8333, 0.6667, 0.4715], ["Ga", 0.8333, 0.1667, 0.4715], ["N", 0.1667, 0.6667, 0.4583], ["N", 0.3333, 1.0, 0.4583], ["N", 0.1667, 0.1667, 0.4583], ["N", 0.3333, 0.5, 0.4583], ["N", 0.5, 0.8333, 0.4583], ["N", 0.5, 0.3333, 0.4583], ["N", 0.6667, 0.6667, 0.4583], ["N", 0.8333, 1.0, 0.4583], ["N", 0.6667, 0.1667, 0.4583], ["N", 0.8333, 0.5, 0.4583], ["N", 0.0, 0.8333, 0.4583], ["N", 1.0, 0.3333, 0.4583], ["Ga", 0.1667, 0.6667, 0.4179], ["Ga", 0.3333, 1.0, 0.4179], ["Ga", 0.1667, 0.1667, 0.4179], ["Ga", 0.3333, 0.5, 0.4179], ["Ga", 0.5, 0.8333, 0.4179], ["Ga", 0.5, 0.3333, 0.4179], ["Ga", 0.6667, 0.6667, 0.4179], ["Ga", 0.8333, 1.0, 0.4179], ["Ga", 0.6667, 0.1667, 0.4179], ["Ga", 0.8333, 0.5, 0.4179], ["Ga", 0.0, 0.8333, 0.4179], ["Ga", 1.0, 0.3333, 0.4179], ["N", 0.0, 0.5, 0.4047], ["N", 0.1667, 0.8333, 0.4047], ["N", 0.0, 0.0, 0.4047], ["N", 0.1667, 0.3333, 0.4047], ["N", 0.3333, 0.6667, 0.4047], ["N", 0.3333, 0.1667, 0.4047], ["N", 0.5, 0.5, 0.4047], ["N", 0.6667, 0.8333, 0.4047], ["N", 0.5, 0.0, 0.4047], ["N", 0.6667, 0.3333, 0.4047], ["N", 0.8333, 0.6667, 0.4047], ["N", 0.8333, 0.1667, 0.4047], ["Ga", 0.0, 0.5, 0.3644], ["Ga", 0.1667, 0.8333, 0.3644], ["Ga", 0.0, 0.0, 0.3644], ["Ga", 0.1667, 0.3333, 0.3644], ["Ga", 0.3333, 0.6667, 0.3644], ["Ga", 0.3333, 0.1667, 0.3644], ["Ga", 0.5, 0.5, 0.3644], ["Ga", 0.6667, 0.8333, 0.3644], ["Ga", 0.5, 0.0, 0.3644], ["Ga", 0.6667, 0.3333, 0.3644], ["Ga", 0.8333, 0.6667, 0.3644], ["Ga", 0.8333, 0.1667, 0.3644], ["N", 0.1667, 0.6667, 0.3512], ["N", 0.3333, 1.0, 0.3512], ["N", 0.1667, 0.1667, 0.3512], ["N", 0.3333, 0.5, 0.3512], ["N", 0.5, 0.8333, 0.3512], ["N", 0.5, 0.3333, 0.3512], ["N", 0.6667, 0.6667, 0.3512], ["N", 0.8333, 1.0, 0.3512], ["N", 0.6667, 0.1667, 0.3512], ["N", 0.8333, 0.5, 0.3512], ["N", 0.0, 0.8333, 0.3512], ["N", 1.0, 0.3333, 0.3512], ["H", 0.3333, 1.0, 0.3301], ["H", 0.1667, 0.1667, 0.3301], ["H", 0.3333, 0.5, 0.3301], ["H", 0.5, 0.8333, 0.3301], ["H", 0.6667, 0.6667, 0.3301], ["H", 0.6667, 0.1667, 0.3301], ["H", 0.8333, 0.5, 0.3301], ["H", 0.0, 0.8333, 0.3301], ["H", 1.0, 0.3333, 0.3301], ["Ga", 0.0093, 0.5034, 0.9965], ["Ga", 0.1667, 0.8335, 0.9974], ["Ga", 0.9956, 0.9958, 0.9995], ["Ga", 0.1774, 0.3412, 0.004], ["Ga", 0.3391, 0.6782, 0.9985], ["Ga", 0.3374, 0.168, 0.0071], ["Ga", 0.4938, 0.4923, 0.9967], ["Ga", 0.6666, 0.8296, 0.9983], ["Ga", 0.5088, 0.0154, 0.0001], ["Ga", 0.6785, 0.3407, 0.9977], ["Ga", 0.8324, 0.666, 0.0066], ["Ga", 0.8411, 0.1686, 0.9958], ["N", 0.1695, 0.6704, 0.0121], ["N", 0.3322, 0.9981, 0.0138], ["N", 0.1668, 0.1668, 0.0128], ["N", 0.3387, 0.5104, 0.0137], ["N", 0.5068, 0.8438, 0.0125], ["N", 0.5058, 0.3342, 0.0137], ["N", 0.6616, 0.6595, 0.0132], ["N", 0.8328, 0.999, 0.0127], ["N", 0.6789, 0.1757, 0.0129], ["N", 0.8447, 0.5045, 0.0133], ["N", 0.0025, 0.8336, 0.0135], ["N", 0.0064, 0.3365, 0.0121], ["Ga", 0.1667, 0.6665, 0.0523], ["Ga", 0.3332, 0.9973, 0.0541], ["Ga", 0.1649, 0.166, 0.0544], ["Ga", 0.3351, 0.5031, 0.0537], ["Ga", 0.5012, 0.835, 0.0527], ["Ga", 0.5033, 0.3359, 0.0538], ["Ga", 0.6643, 0.6661, 0.0536], ["Ga", 0.832, 0.0002, 0.0525], ["Ga", 0.669, 0.168, 0.0526], ["Ga", 0.8351, 0.4988, 0.0536], ["Ga", 0.0021, 0.8344, 0.0539], ["Ga", 0.9988, 0.3335, 0.0528], ["N", 0.0, 0.5, 0.0668], ["N", 0.1667, 0.8333, 0.0668], ["N", 0.0, 0.0, 0.0668], ["N", 0.1667, 0.3333, 0.0668], ["N", 0.3333, 0.6667, 0.0668], ["N", 0.3333, 0.1667, 0.0668], ["N", 0.5, 0.5, 0.0668], ["N", 0.6667, 0.8333, 0.0668], ["N", 0.5, 0.0, 0.0668], ["N", 0.6667, 0.3333, 0.0668], ["N", 0.8333, 0.6667, 0.0668], ["N", 0.8333, 0.1667, 0.0668], ["Ga", 0.0, 0.5, 0.1071], ["Ga", 0.1667, 0.8333, 0.1071], ["Ga", 0.0, 0.0, 0.1071], ["Ga", 0.1667, 0.3333, 0.1071], ["Ga", 0.3333, 0.6667, 0.1071], ["Ga", 0.3333, 0.1667, 0.1071], ["Ga", 0.5, 0.5, 0.1071], ["Ga", 0.6667, 0.8333, 0.1071], ["Ga", 0.5, 0.0, 0.1071], ["Ga", 0.6667, 0.3333, 0.1071], ["Ga", 0.8333, 0.6667, 0.1071], ["Ga", 0.8333, 0.1667, 0.1071], ["N", 0.1667, 0.6667, 0.1203], ["N", 0.3333, 1.0, 0.1203], ["N", 0.1667, 0.1667, 0.1203], ["N", 0.3333, 0.5, 0.1203], ["N", 0.5, 0.8333, 0.1203], ["N", 0.5, 0.3333, 0.1203], ["N", 0.6667, 0.6667, 0.1203], ["N", 0.8333, 1.0, 0.1203], ["N", 0.6667, 0.1667, 0.1203], ["N", 0.8333, 0.5, 0.1203], ["N", 0.0, 0.8333, 0.1203], ["N", 1.0, 0.3333, 0.1203], ["Ga", 0.1667, 0.6667, 0.1607], ["Ga", 0.3333, 1.0, 0.1607], ["Ga", 0.1667, 0.1667, 0.1607], ["Ga", 0.3333, 0.5, 0.1607], ["Ga", 0.5, 0.8333, 0.1607], ["Ga", 0.5, 0.3333, 0.1607], ["Ga", 0.6667, 0.6667, 0.1607], ["Ga", 0.8333, 1.0, 0.1607], ["Ga", 0.6667, 0.1667, 0.1607], ["Ga", 0.8333, 0.5, 0.1607], ["Ga", 0.0, 0.8333, 0.1607], ["Ga", 1.0, 0.3333, 0.1607], ["N", 0.0, 0.5, 0.1739], ["N", 0.1667, 0.8333, 0.1739], ["N", 0.0, 0.0, 0.1739], ["N", 0.1667, 0.3333, 0.1739], ["N", 0.3333, 0.6667, 0.1739], ["N", 0.3333, 0.1667, 0.1739], ["N", 0.5, 0.5, 0.1739], ["N", 0.6667, 0.8333, 0.1739], ["N", 0.5, 0.0, 0.1739], ["N", 0.6667, 0.3333, 0.1739], ["N", 0.8333, 0.6667, 0.1739], ["N", 0.8333, 0.1667, 0.1739], ["Ga", 0.0, 0.5, 0.2142], ["Ga", 0.1667, 0.8333, 0.2142], ["Ga", 0.0, 0.0, 0.2142], ["Ga", 0.1667, 0.3333, 0.2142], ["Ga", 0.3333, 0.6667, 0.2142], ["Ga", 0.3333, 0.1667, 0.2142], ["Ga", 0.5, 0.5, 0.2142], ["Ga", 0.6667, 0.8333, 0.2142], ["Ga", 0.5, 0.0, 0.2142], ["Ga", 0.6667, 0.3333, 0.2142], ["Ga", 0.8333, 0.6667, 0.2142], ["Ga", 0.8333, 0.1667, 0.2142], ["N", 0.1667, 0.6667, 0.2274], ["N", 0.3333, 1.0, 0.2274], ["N", 0.1667, 0.1667, 0.2274], ["N", 0.3333, 0.5, 0.2274], ["N", 0.5, 0.8333, 0.2274], ["N", 0.5, 0.3333, 0.2274], ["N", 0.6667, 0.6667, 0.2274], ["N", 0.8333, 1.0, 0.2274], ["N", 0.6667, 0.1667, 0.2274], ["N", 0.8333, 0.5, 0.2274], ["N", 0.0, 0.8333, 0.2274], ["N", 1.0, 0.3333, 0.2274], ["H", 0.3333, 1.0, 0.2485], ["H", 0.1667, 0.1667, 0.2485], ["H", 0.3333, 0.5, 0.2485], ["H", 0.5, 0.8333, 0.2485], ["H", 0.6667, 0.6667, 0.2485], ["H", 0.6667, 0.1667, 0.2485], ["H", 0.8333, 0.5, 0.2485], ["H", 0.0, 0.8333, 0.2485], ["H", 1.0, 0.3333, 0.2485], ["O", 0.9883, 0.6674, 0.7742], ["Y", 0.4694, 0.6281, 0.9365], ["Y", 0.2801, 0.8043, 0.8306], ["O", 0.146, 0.0287, 0.7249], ["Y", 0.8128, 0.972, 0.9366], ["O", 0.0294, 0.119, 0.9144], ["O", 0.323, 0.0507, 0.919], ["Y", 0.5933, 0.473, 0.8257], ["O", 0.6442, 0.8634, 0.619], ["O", 0.1299, 0.1369, 0.6674], ["O", 0.4458, 0.5385, 0.8341], ["O", 0.0552, 0.3755, 0.6631], ["Y", 0.8254, 0.2375, 0.7579], ["O", 0.8862, 0.3637, 0.9093], ["Y", 0.7707, 0.3392, 0.8693], ["N", 0.613, 0.9149, 0.8047], ["O", 0.8982, 0.718, 0.7225], ["Y", 0.2277, 0.0775, 0.8194], ["Y", 0.8331, 0.9308, 0.8168], ["O", 0.7114, 0.1191, 0.664], ["O", 0.4997, 0.0742, 0.9643], ["O", 0.0175, 0.5001, 0.9586], ["Y", 0.1471, 0.5922, 0.7666], ["Y", 0.0933, 0.9448, 0.9293], ["O", 0.6455, 0.7505, 0.7484], ["N", 0.6006, 0.3263, 0.9032], ["Y", 0.5071, 0.0163, 0.6419], ["Y", 0.3015, 0.2045, 0.7008], ["O", 0.4101, 0.4443, 0.6608], ["O", 0.472, 0.6836, 0.7017], ["O", 0.8368, 0.349, 0.7206], ["Y", 0.8631, 0.526, 0.933], ["Y", 0.1528, 0.9031, 0.7627], ["O", 0.0465, 0.3492, 0.7707], ["O", 0.107, 0.3572, 0.8633], ["N", 0.7644, 0.8384, 0.6745], ["Y", 0.5398, 0.3515, 0.6431], ["O", 0.7774, 0.5381, 0.8554], ["O", 0.2376, 0.3401, 0.7241], ["O", 0.3991, 0.7997, 0.6603], ["O", 0.2915, 0.5735, 0.6179], ["Y", 0.0446, 0.1362, 0.8691], ["N", 0.8211, 0.9303, 0.8646], ["O", 0.9856, 0.9702, 0.9629], ["O", 0.1018, 0.839, 0.8333], ["N", 0.745, 0.6946, 0.8104], ["O", 0.9617, 0.9263, 0.7752], ["Y", 0.0709, 0.1475, 0.7584], ["Y", 0.3817, 0.8939, 0.9379], ["O", 0.3141, 0.2249, 0.616], ["Y", 0.6946, 0.9032, 0.715], ["N", 0.6025, 0.9622, 0.9201], ["Y", 0.7682, 0.7151, 0.8784], ["Y", 0.5261, 0.6832, 0.798], ["Y", 0.836, 0.0052, 0.642], ["N", 0.5927, 0.1097, 0.8623], ["O", 0.2647, 0.5019, 0.9148], ["Y", 0.1877, 0.6893, 0.638], ["Y", 0.1981, 0.0134, 0.6405], ["O", 0.6658, 0.7899, 0.9619], ["Y", 0.4736, 0.2558, 0.7696], ["Y", 0.0455, 0.334, 0.7074], ["N", 0.7582, 0.4487, 0.6673], ["Y", 0.4464, 0.5459, 0.7368], ["N", 0.6952, 0.3788, 0.9604], ["Y", 0.6158, 0.1971, 0.7007], ["Y", 0.6929, 0.1849, 0.9345], ["O", 0.4935, 0.2735, 0.7238], ["Y", 0.3278, 0.5471, 0.8713], ["Y", 0.4819, 0.2882, 0.9424], ["O", 0.1255, 0.5624, 0.7146], ["O", 0.0413, 0.1368, 0.8192], ["Y", 0.4717, 0.9208, 0.7666], ["N", 0.9718, 0.5496, 0.6183], ["N", 0.8876, 0.1131, 0.7301], ["O", 0.2629, 0.811, 0.7437], ["O", 0.993, 0.967, 0.6181], ["N", 0.4234, 0.4361, 0.9612], ["N", 0.6593, 0.5553, 0.6125], ["Y", 0.5992, 0.9124, 0.8753], ["O", 0.5414, 0.4826, 0.7739], ["O", 0.1739, 0.8505, 0.9599], ["Y", 0.8509, 0.3331, 0.6416], ["O", 0.5353, 0.9708, 0.7185], ["O", 0.4786, 0.246, 0.8176], ["N", 0.8264, 0.3314, 0.8219], ["O", 0.3625, 0.7156, 0.9617], ["Y", 0.8553, 0.6439, 0.6412], ["Y", 0.9468, 0.626, 0.8196], ["N", 0.1423, 0.5953, 0.8139], ["N", 0.8621, 0.1719, 0.9576], ["Y", 0.43, 0.1493, 0.8802], ["O", 0.2395, 0.1351, 0.8625], ["O", 0.6319, 0.2468, 0.6165], ["N", 0.4265, 0.1329, 0.667], ["O", 0.3714, 0.6485, 0.7644], ["O", 0.5613, 0.6671, 0.893], ["O", 0.2525, 0.1486, 0.7756], ["Y", 0.9805, 0.8922, 0.6951], ["Y", 0.0407, 0.3596, 0.8198], ["O", 0.372, 0.7604, 0.8673], ["Y", 0.3326, 0.7711, 0.7046], ["Y", 0.5308, 0.6904, 0.6569], ["Y", 0.8037, 0.705, 0.765], ["N", 0.3392, 0.9601, 0.7952], ["O", 0.9081, 0.7406, 0.9146], ["Y", 0.9263, 0.5628, 0.7025], ["Y", 0.0563, 0.3478, 0.9294], ["Y", 0.2125, 0.3453, 0.6409], ["N", 0.2941, 0.8975, 0.6141], ["Y", 0.6105, 0.1302, 0.8171], ["N", 0.0631, 0.78, 0.6666], ["O", 0.8968, 0.194, 0.6148], ["O", 0.6083, 0.1581, 0.768]]}, "definitions": "The barrier for holes is the channel's valence edge less the insulator's, and that for electrons is the insulator's conduction edge less the channel's. By our own rule, the glass's valence edge passes over one filled level for every 20 anions, which in oxides usually puts it 0.2 to 0.7 eV under the highest, and with nitrogen can put it further. Its conduction edge passes over up to as many empty levels that are spread over fewer than ten atoms.", "run_times": ["r²SCAN and HSE06 on the channel's crystal (4 atoms): 11 s on 16 vCPUs (Intel Xeon).", "melt, quench and vibrations of the glass with PET-MAD, 6 runs (99 atoms): 997 to 1,136 s each on 4 vCPUs (Intel Xeon).", "r²SCAN relaxation of the glass in the DFT code, 6 runs (99 atoms): 90 to 743 s each on 16 vCPUs (AMD EPYC).", "levels of the glass in the DFT code, once with HSE06 and twice with dielectric-dependent PBE0, 6 runs (99 atoms): 201 to 365 s each on 16 vCPUs (AMD EPYC).", "melt and quench of the insulator on the channel with PET-MAD, 10 runs (282 atoms): 809 to 3,004 s each on 16 vCPUs (AMD EPYC, Intel Xeon).", "r²SCAN relaxation of the stack in the DFT code, 10 runs (372 atoms): 436 to 1,652 s each on 16 vCPUs (AMD EPYC, Intel Xeon)."]}